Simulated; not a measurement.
{"formula": "CdIn4P4Se", "space_group": "R3m", "property": "point defect", "of": {"defect": "Li on Cd's site"}, "method": {"name": "HSE06 supercell at one k-point, with the atoms held where r²SCAN+rVV10 left them after a search in PBEsol, and corrected for its size", "program": "VASP 6.6.1, with our DFT code for the band gap and the permittivities, and pydefect 0.10.1 for the correction"}, "notes": ["Charges from +1 to −1 were calculated, in a supercell of 70 atoms whose images lie 11.1 Å apart. There, at one mean-value k-point, away from Γ, VASP relaxed eight defect structures with PBEsol, and then, with r²SCAN+rVV10, the best at each charge that the defect held. A relaxation stops, often at its first step in the second functional, once it is predicted to gain under 4 meV more in the first or 8 meV in the second, and that gain is counted. One that runs out of steps may have up to 50 meV left. The size correction (after Kumagai and Oba) uses a static permittivity of 12.1 to 12.2 by axis.", "Only the nearest neighbours are listed, so longer bonds may be left out."], "caution": "Some of these results are doubtful; see the notes after them.", "structure": {"cell": {"a": 4.178, "c": 51.618}, "sites": [["Cd", "3a", 0, 0, 0], ["In", "3a", 0, 0, 0.1957], ["In", "3a", 0, 0, 0.3977], ["In", "3a", 0, 0, 0.5945], ["In", "3a", 0, 0, 0.7967], ["P", "3a", 0, 0, 0.0484], ["P", "3a", 0, 0, 0.2455], ["P", "3a", 0, 0, 0.4475], ["P", "3a", 0, 0, 0.8464], ["Se", "3a", 0, 0, 0.645]], "relaxed_in": "r²SCAN+rVV10", "starting_structure": "a calculated one, made by putting other elements into a structure from the Materials Project or the Crystallography Open Database and relaxing it with the learned potential PET-OMat"}, "values": {"host_band_gap_eV": 1.25, "stable_charges": [0, -1], "transition_levels": [{"charges": "0/-1", "above_valence_band_eV": null, "below_conduction_band_eV": null}]}, "ground_state": {"method": "r²SCAN+rVV10", "program": "our DFT code", "energy_above_hull_meV_per_atom": 11, "magnetic_order": "none"}, "notes_on_the_results": {"notes": ["VASP then ran HSE06 on three of the defect's structures and on the perfect cell, with the atoms held. Those are the states that were stable in r²SCAN or might become so, and the hybrid hasn't tested any other charge. The valence-band top is the perfect cell's highest level, moved by r²SCAN's step from its k-point to the true top, and the gap of 1.2 eV is HSE06's by our DFT code.", "A carrier is widely spread in the hybrid. In so small a cell its exchange with itself and the size correction then make its level too deep, so that isn't settled. In our tests such acceptors came out 0.15 to 0.35 eV deeper than measured.", "As the Fermi level rises through the gap, the defect's charge goes from 0 to −1. (0/−1) isn't settled, and came out 0.11 eV above the valence-band top and 1.14 eV below the conduction-band bottom. No positive state was found to be stable in the gap (though the crossing (+1/0) lies only 0.16 eV inside the valence band).", "Counting from the valence-band top, the study from r²SCAN+rVV10's energies, in the same gap, has (0/−1) shallow, about 0.056 eV from the valence-band top by a hydrogen-like model.", "At a charge of −1, it has 1 P at 2.44 Å and 3 Se at 2.49 Å, where Cd had 1 P at 2.50 Å and 3 Se at 2.66 Å. At a charge of 0, with one unpaired electron and 62% of the atoms' spin on seven P, it has 1 P at 2.47 Å and 3 Se at 2.48 Å, where Cd had 1 P at 2.50 Å and 3 Se at 2.66 Å.", "At a charge of 0 a carrier has a wide orbital, which in so small a cell gains up to 0.07 eV too much by exchange with itself, so it may be bound that much less.", "The remaining notes are on the crystal's structure and ground state.", "At its size, the gap in r²SCAN+rVV10 is typically 20 to 40% too narrow, by our tests, and can be under half the real one."], "on_the_method": {"known_error": "Only two deep acceptors' levels were checked, which were 0.06 and 0.13 eV deeper than measured."}}, "run_times": {"this_property": ["Our DFT code, r²SCAN single point, 2 runs (10 atoms): 10 s (49 k-points) and 15 s (196 k-points) on 4 vCPUs.", "Our DFT code, r²SCAN single point with band energies, 2 runs (10 atoms, 121 k-points): 14 s (bands at 3 k-points) and 24 s (bands at 72 k-points) on 4 vCPUs (AMD EPYC).", "Our DFT code, HSE06 single point with band energies (10 atoms, 100 k-points, bands at 1 k-point): 2.1 min on 16 vCPUs (AMD EPYC).", "Our DFT code, r²SCAN single point with band energies (10 atoms, 100 k-points, bands at 4 k-points): 13 s on 4 vCPUs (AMD EPYC).", "Our DFT code, r²SCAN DFPT Γ-point phonons, permittivity and Born charges with their ground state (10 atoms, 121 k-points, 484-point k-mesh for the density and further k-points of its own for the field's response): 2.1 min on 16 vCPUs (AMD EPYC).", "pydefect, finite-size charge corrections, 11 runs: 3 to 4 s each on 4 vCPUs (AMD EPYC), summing to 34 s.", "Its runs, timed or not, include those on the perfect crystal, and the semilocal search for the defect's structures."]}}